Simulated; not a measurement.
{"formula": "RbNi2S3", "space_group": "R-3m", "property": "band gap", "method": {"name": "HSE06, without phonons or spin–orbit coupling, but for the values that name the coupling", "program": "dft", "known_error": "In our tests on eight compounds of Cr, Fe, Co or Ni without moments, HSE06's gap was always wider than the measured one, by 0.5 to 2.3 eV, about as much as it lay above plain r²SCAN's."}, "notes": ["HSE06's band edges were sought on its k-mesh, at points where the ground state's bands lie at or near their edges, and where its own levels pointed to a narrower gap. So a place that symmetry doesn't fix is usually taken from those bands, and is only rough.", "Coordinates of k are in the reciprocal axes of the conventional cell."], "structure": {"cell": {"a": 6.617, "c": 20.251}, "sites": [["Rb", "6c", 0, 0, 0.1943], ["Ni", "3a", 0, 0, 0], ["Ni", "9e", 0.5, 0, 0], ["S", "18h", 0.1621, 0.8379, 0.6111]], "relaxed_in": "r²SCAN", "starting_structure": "a calculated one, made by putting other elements into a structure from the Materials Project or the Crystallography Open Database and relaxing it with the learned potential PET-OMat"}, "values": {"band_gap_eV": 1.44, "gap_type": "indirect", "valence_top_at": "near k = (0.25, 0.25, 0)", "conduction_bottom_at": "zone-boundary point k = (0, 0.5, 1)", "least_direct_gap_eV": 1.5, "least_direct_gap_at": "zone-boundary point k = (0, 0.5, 1)", "band_gap_with_spin_orbit_eV": 1.39}, "ground_state": {"method": "r²SCAN", "program": "dft", "energy_above_hull_meV_per_atom": 13, "band_gap_eV": 0.74, "magnetic_order": "none"}, "notes_on_the_results": {"notes": ["The gap with spin–orbit coupling is HSE06's, less the 0.05 eV that the coupling takes from the gap in r²SCAN on this structure."]}, "run_times": {"this_property": ["HSE06 single point (12 atoms, 4×4×4 k-mesh): 16 s on 16 vCPUs (Intel Xeon).", "r²SCAN+SOC single point with band energies (12 atoms, 4×4×4 k-mesh, with a search for the band edges over many further k-points): 12 s on 16 vCPUs (Intel Xeon).", "Together these used 7.5 vCPU-minutes.", "Of these, the runs added for a study of the band edges with spin–orbit coupling (methods run: r²SCAN+SOC) used 3.2 vCPU-minutes.", "A calculation may also rest on runs that weren't added for it."]}}